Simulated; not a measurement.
{"formula": "La3Se4", "space_group": "I-43d", "property": "phonon spectrum", "method": {"name": "harmonic phonons by finite displacements in r²SCAN+rVV10", "program": "The DFT code for the forces and phonopy 4.13 for the interpolation, with our own scripts for the force constants and sums", "known_error": "In our tests on crystals that r²SCAN makes metals without moments, the entropy at 298 K was typically 2% from the measured one and at worst 13% too low (13 crystals), the highest optical frequency at Γ, without any longitudinal shift, typically 4% and at worst 14% (14), and the zone's boundary wasn't tested."}, "notes": ["The force constants are from frozen waves at 3 distinct wavevectors, on a superlattice that is at least 15 Å across.", "The electrons are smeared by 0.15 eV, which weakens any anomaly that comes from the Fermi surface.", "The sums over the modes are given whether or not the crystal survives to each temperature, and leave out anharmonicity, thermal expansion and the electrons' part.", "The k-points can move a metal's low modes far: in our tests a denser mesh raised one by half in one metal, and made a large imaginary one real in another.", "An instability that the Fermi surface causes between the calculated wavevectors could be missed, as could a weak one to a uniform strain.", "The Debye temperature is that of a Debye spectrum with the same mean frequency, and can lie far from the usual one, which rests on the sound waves.", "The dispersion's lines are in the reciprocal axes of the conventional cell, and run from Γ up to the wave that doubles the primitive cell. A point with * is interpolated, which is least sure for the lowest branches, and can make a real mode imaginary."], "structure": {"cell": {"a": 9.057}, "sites": [["La", "12a", 0.375, 0, 0.25], ["Se", "16c", 0.0752, 0.0752, 0.0752]], "relaxed_in": "r²SCAN+rVV10", "starting_structure": "a measured one from the Crystallography Open Database"}, "values": {"has_imaginary_modes": false, "highest_frequency_cm-1": 170, "optical_frequencies_at_gamma_cm-1": [59, 59, 70, 70, 70, 79, 79, 79, 82, 82, 82, 94, 94, 94, 99, 118, 118, 118, 125, 125, 125, 126, 144, 144, 144, 145, 145, 145, 148, 148, 148, 156, 157, 157, 164, 164, 164, 169, 169], "frequencies_at_zone_boundary_cm-1": {"N": [47, 47, 59, 59, 66, 66, 73, 73, 76, 76, 84, 84, 89, 89, 91, 91, 98, 98, 114, 114, 119, 119, 124, 124, 126, 126, 134, 134, 136, 136, 149, 149, 155, 155, 159, 159, 162, 162, 165, 165, 169, 169], "H": [59, 59, 59, 59, 61, 61, 61, 61, 61, 61, 82, 82, 96, 96, 96, 96, 96, 96, 126, 126, 126, 126, 131, 131, 131, 131, 131, 131, 146, 146, 148, 148, 148, 148, 148, 148, 163, 163, 163, 163, 163, 163]}, "dispersion_cm-1": {"(ζ, 0, 0)": {"ζ = 0": [0, 0, 0, 59, 59, 70, 70, 70, 79, 79, 79, 82, 82, 82, 94, 94, 94, 99, 118, 118, 118, 125, 125, 125, 125, 144, 144, 144, 145, 145, 145, 148, 148, 148, 156, 157, 157, 164, 164, 164, 169, 169], "ζ = 1/2*": [35, 35, 56, 64, 64, 65, 69, 76, 77, 78, 78, 82, 82, 84, 92, 93, 93, 105, 116, 116, 118, 119, 125, 128, 128, 133, 138, 138, 141, 141, 141, 149, 154, 156, 156, 158, 159, 162, 162, 164, 168, 169], "ζ = 1": [59, 59, 59, 59, 61, 61, 61, 61, 61, 61, 82, 82, 96, 96, 96, 96, 96, 96, 126, 126, 126, 126, 131, 131, 131, 131, 131, 131, 146, 146, 148, 148, 148, 148, 148, 148, 163, 163, 163, 163, 163, 163]}, "(ζ, ζ, 0)": {"ζ = 0": [0, 0, 0, 59, 59, 70, 70, 70, 79, 79, 79, 82, 82, 82, 94, 94, 94, 99, 118, 118, 118, 125, 125, 125, 125, 144, 144, 144, 145, 145, 145, 148, 148, 148, 156, 157, 157, 164, 164, 164, 169, 169], "ζ = 1/4*": [26, 32, 50, 57, 62, 69, 72, 73, 73, 79, 80, 84, 84, 87, 87, 91, 93, 102, 116, 117, 118, 122, 123, 126, 126, 135, 138, 139, 140, 141, 145, 150, 153, 154, 157, 160, 162, 162, 163, 164, 167, 170], "ζ = 1/2": [47, 47, 59, 59, 66, 66, 73, 73, 76, 76, 84, 84, 89, 89, 91, 91, 98, 98, 114, 114, 119, 119, 124, 124, 126, 126, 134, 134, 136, 136, 149, 149, 155, 155, 159, 159, 162, 162, 165, 165, 169, 169]}, "(ζ, ζ, ζ)": {"ζ = 0": [0, 0, 0, 59, 59, 70, 70, 70, 79, 79, 79, 82, 82, 82, 94, 94, 94, 99, 118, 118, 118, 125, 125, 125, 125, 144, 144, 144, 145, 145, 145, 148, 148, 148, 156, 157, 157, 164, 164, 164, 169, 169], "ζ = 1/2*": [54, 54, 66, 66, 67, 67, 67, 67, 85, 85, 85, 85, 87, 87, 95, 95, 95, 95, 115, 115, 119, 119, 119, 119, 125, 125, 129, 129, 129, 129, 154, 154, 154, 154, 163, 163, 163, 163, 165, 165, 165, 165], "ζ = 1": [59, 59, 59, 59, 61, 61, 61, 61, 61, 61, 82, 82, 96, 96, 96, 96, 96, 96, 126, 126, 126, 126, 131, 131, 131, 131, 131, 131, 146, 146, 148, 148, 148, 148, 148, 148, 163, 163, 163, 163, 163, 163]}}, "density_of_states": {"bin_width_cm-1": 10, "percent_of_modes": [0, 0, 0, 1, 2, 4, 7, 9, 9, 8, 2, 7, 11, 9, 5, 11, 14]}, "mean_frequency_cm-1": 114, "mean_frequency_by_element_cm-1": {"La": 93, "Se": 129}, "debye_temperature_of_the_mean_frequency_K": 218, "widest_gap_cm-1": 8, "branch_groups": [{"branches": 18, "range_cm-1": [0, 105], "kinetic_energy_percent": {"La": 72, "Se": 28}}, {"branches": 24, "range_cm-1": [113, 170], "kinetic_energy_percent": {"Se": 79, "La": 21}}], "zero_point_energy_meV_per_atom": 21.2, "vibrational_free_energy_meV_per_atom": {"50 K": 20, "100 K": 14, "200 K": -12, "298 K": -50, "600 K": -211, "1000 K": -485}, "vibrational_entropy_J_per_K_mol_atoms": {"50 K": 6.1, "100 K": 17.2, "200 K": 32.4, "298 K": 41.9, "600 K": 59.1, "1000 K": 71.8}, "isochoric_heat_capacity_J_per_K_mol_atoms": {"50 K": 11.5, "100 K": 19.8, "200 K": 23.5, "298 K": 24.3, "600 K": 24.8, "1000 K": 24.9}, "isochoric_specific_heat_at_298_K_J_per_g_K": 0.232, "mean_on_site_force_constant_N_per_m": {"La": 79, "Se": 83}, "rms_displacement_along_one_axis_at_298_K_Å": {"La": 0.097, "Se": 0.094}, "rms_displacement_along_one_axis_at_0_K_Å": {"La": 0.039, "Se": 0.043}}, "measured": ["Measured: Debye temperature 195 K (calorimetric).", "Measured: Debye temperature 201 K (calorimetric, low-temperature heat capacity)."], "ground_state": {"method": "r²SCAN+rVV10", "program": "dft", "energy_above_hull_meV_per_atom": 6, "magnetic_order": "none"}, "notes_on_the_results": {"notes": ["The zone's boundary is listed only where a wave doubles the cell. The softest mode there has 64% of its kinetic energy on La and 36% on Se, and moves the atoms mostly across the wavevector. La moves furthest."]}, "run_times": {"this_property": ["r²SCAN+rVV10 single point (14 atoms, 256 k-points): 33 s on 4 vCPUs (AMD EPYC).", "r²SCAN+rVV10 single point, 17 runs: from 29 s (14 atoms, 256 k-points) to 5.1 min (28 atoms, 128 k-points) on 16 vCPUs (AMD EPYC), summing to 31 min.", "phonopy, phonon spectrum and thermal properties from given force constants (14 atoms): 1 s on 4 vCPUs (Intel Xeon).", "phonopy, phonon density of states from given force constants (14 atoms): 1 s on 4 vCPUs (Intel Xeon).", "phonopy, phonon dispersion from given force constants (14 atoms): 1 s on 4 vCPUs (Intel Xeon).", "Together these used 8.2 vCPU-hours."]}}